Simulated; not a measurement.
{"formula": "Fe2(SeO3)3·H2O", "space_group": "P2_1/c", "property": "Bader charges", "method": {"name": "r²SCAN+U (U = 2.5 eV on Fe), with Bader's analysis of the density", "program": "our DFT code", "known_error": "In our tests on over 100 crystals, our DFT code's and VASP's mean charges of an element differed by 0.01 e in the median, and by about 0.3 e at most, in perchlorates, where our DFT code's match a calculation with all the electrons."}, "notes": ["Sites are numbered by element in the order of the structure's list, and are given only where an element's atoms differ by 0.05 e or more.", "A Bader charge is not an oxidation state: in a salt it's usually smaller, and in an alloy it also counts how the atoms share the space.", "Our own script averages the atoms' charges, and gives any maximum of the density on a bond between two like atoms of a non-metal or metalloid to those atoms.", "The remaining notes are on the crystal's structure and ground state.", "In our tests on oxides, the gap in r²SCAN with a U missed measured ones by 0.5 eV on average, and was about as often too wide as too narrow.", "r²SCAN+U can choose the wrong magnetic order, or give one to a crystal that really has none."], "structure": {"cell": {"a": 7.968, "b": 10.013, "c": 12.797, "beta": 117.54}, "sites": [["Fe", "4e", 0.0315, 0.2282, 0.2269], ["Fe", "4e", 0.466, 0.2357, 0.269], ["H", "4e", 0.2664, 0.7379, 0.5121], ["H", "4e", 0.4468, 0.6868, 0.505], ["Se", "4e", 0.1311, 0.1696, 0.0019], ["Se", "4e", 0.1834, 0.5153, 0.1963], ["Se", "4e", 0.33, 0.5538, 0.8288], ["O", "4e", 0.0129, 0.7278, 0.442], ["O", "4e", 0.0767, 0.2194, 0.3915], ["O", "4e", 0.1199, 0.6054, 0.8163], ["O", "4e", 0.1759, 0.6, 0.3098], ["O", "4e", 0.2623, 0.1394, 0.7689], ["O", "4e", 0.2591, 0.1038, 0.2644], ["O", "4e", 0.3356, 0.6398, 0.7164], ["O", "4e", 0.3493, 0.2317, 0.0968], ["O", "4e", 0.387, 0.5705, 0.2013], ["O", "4e", 0.404, 0.7508, 0.5439]], "relaxed_in": "r²SCAN+U (U = 2.5 eV on Fe)", "starting_structure": "a calculated one from the Materials Project"}, "values": {"mean_charges_e": {"Fe": 2.0, "H": 0.63, "Se": 2.13, "O": -1.16}, "charges_of_unlike_sites_e": {"O1": -1.16, "O2": -1.15, "O3": -1.16, "O4": -1.13, "O5": -1.17, "O6": -1.18, "O7": -1.13, "O8": -1.15, "O9": -1.16, "O10": -1.23}, "mean_basin_volumes_Å3": {"Fe": 7.7, "H": 2.3, "Se": 16.5, "O": 15.1}}, "ground_state": {"method": "r²SCAN+U", "program": "our DFT code", "energy_above_hull_meV_per_atom": 0, "magnetic_order": "antiferromagnetic"}, "notes_on_the_results": {"notes": ["The basins leave out 3% of the cell, where the density is under 0.001 electrons per bohr³."]}, "run_times": {"this_property": ["Our DFT code, r²SCAN+U single point with Bader charges (68 atoms, 40 k-points, spin-polarised): 6.5 min on 16 vCPUs (Intel Xeon)."]}}